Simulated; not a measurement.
{"formula": "Tb", "space_group": "P6_3/mmc", "property": "Bader charges", "method": {"name": "r²SCAN, with Bader's analysis of the density", "program": "our DFT code", "known_error": "In our tests on ten compounds of lanthanides with 4f in the core, our DFT code's charge on the lanthanide was 0.03 to 0.08 e higher than VASP's, and no other element's differed by more."}, "notes": ["A Bader charge is not an oxidation state: in a salt it's usually smaller, and in an alloy it also counts how the atoms share the space.", "Our own script averages the atoms' charges, and gives any maximum of the density on a bond between two like atoms of a non-metal or metalloid to those atoms.", "Electrons between the atoms, as in an electride, count as an atom's unless the density has a maximum there.", "The remaining notes are on the crystal's structure and ground state.", "Tb is calculated as trivalent, with its 4f electrons held in the core, so their moment and levels are left out. Its PAW file is pslibrary's, regenerated with an added f projector that was set by agreement with VASP."], "caution": "The crystal's structure or ground state is in some doubt; see the notes after the results.", "structure": {"cell": {"a": 3.632, "c": 5.721}, "sites": [["Tb", "2c", "1/3", "2/3", 0.25]], "relaxed_in": "r²SCAN", "starting_structure": "a measured one from the Crystallography Open Database"}, "values": {"mean_charges_e": {"Tb": 0.0}, "mean_basin_volumes_Å3": {"Tb": 32.7}}, "ground_state": {"method": "r²SCAN", "program": "our DFT code", "energy_above_hull_meV_per_atom": 0, "magnetic_order_without_4f_moments": "antiferromagnetic", "kind_of_order_is_decided_in_this_method": false}, "notes_on_the_results": {"notes": ["The remaining notes are on the crystal's structure and ground state.", "The magnetic order is undecided, since the lowest states are too close to rank with confidence. DFT often gives a metal weak moments, outside its 4f shells, that the real one lacks, so this one's may not be real. In the real crystal, ordered 4f spins can induce such weak moments, and set their order."]}, "run_times": {"this_property": ["Our DFT code, r²SCAN single point with Bader charges, 2 runs (4 atoms, 1,944 k-points, spin-polarised): 21 to 28 s each on 16 vCPUs (AMD EPYC)."]}}